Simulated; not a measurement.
{"formula": "KAgSeCl6", "space_group": "P312", "property": "band gap", "method": {"name": "HSE06, without phonons or spin–orbit coupling, but for the values that name the coupling", "program": "dft", "known_error": "In our tests on 80 compounds of Cu or Ag, HSE06 missed the measured gap by 0.35 eV on average, and was usually too narrow."}, "notes": ["HSE06's band edges were sought on its k-mesh, at points where the ground state's bands lie at or near their edges, and where its own levels pointed to a narrower gap. So a place that symmetry doesn't fix is usually taken from those bands, and is only rough.", "The change that spin–orbit coupling makes to the gap is from HSE06 made self-consistent with it.", "Coordinates of k are in the reciprocal axes of the conventional cell."], "structure": {"cell": {"a": 6.787, "c": 6.373}, "sites": [["K", "1a", 0, 0, 0], ["Ag", "1d", "1/3", "2/3", 0.5], ["Se", "1f", "2/3", "1/3", 0.5], ["Cl", "6l", 0.3859, 0.0328, 0.7202]], "relaxed_in": "r²SCAN+rVV10", "starting_structure": "a calculated one from the Alexandria database"}, "values": {"band_gap_eV": 3.18, "gap_type": "indirect, but nearly direct", "valence_top_at": "near k = (0, 0, 0.42)", "conduction_bottom_at": "near k = (0.33, 0.33, 0.25)", "least_direct_gap_eV": 3.19, "least_direct_gap_at": "near k = (0.33, 0.33, 0.25)", "band_gap_with_spin_orbit_eV": 3.0, "least_direct_gap_with_spin_orbit_eV": 3.02}, "ground_state": {"method": "r²SCAN+rVV10", "program": "dft", "energy_above_hull_meV_per_atom": 66, "band_gap_eV": 2.12, "magnetic_order": "none"}, "notes_on_the_results": {"notes": ["The remaining notes are on the crystal's structure and ground state.", "The crystal's relaxation began in space group C2 with 9 atoms in the primitive cell, and ended within 0.03 Å of the higher symmetry of space group P312."]}, "run_times": {"this_property": ["HSE06 single point with band energies, 2 runs (9 atoms): 20 s (32 k-points, bands at 5 k-points) and 41 s (3×3×3 k-mesh, bands at 8 k-points) on 16 vCPUs (Intel Xeon).", "r²SCAN+SOC single point with band energies (9 atoms, 3×3×3 k-mesh, with a search for the band edges over many further k-points): 6 s on 16 vCPUs (AMD EPYC).", "HSE06+SOC single point with band energies (9 atoms, 3×3×3 k-mesh, bands at 2 k-points): 4.8 min on 16 vCPUs (Intel Xeon).", "r²SCAN single point, 2 runs (9 atoms): 14 s (32 k-points) and 36 s (144 k-points) on 4 vCPUs (Intel Xeon).", "r²SCAN single point with band energies, 3 runs (9 atoms, 32 k-points): from 19 s (bands at 11 k-points) to 31 s (bands at 79 k-points) on 4 vCPUs (Intel Xeon), summing to 73 s.", "Together these used 1.7 vCPU-hours."]}}